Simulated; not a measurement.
{"formula": "Rb2Hg3Te2", "space_group": "C2/m", "property": "refractive index and optical absorption", "method": {"name": "r²SCAN+rVV10 by independent particles, moved to HSE06's gap, without excitons, local fields, phonons or spin–orbit coupling", "program": "dft", "known_error": "In our tests on 54 crystals with direct gaps over 1.2 eV, it missed the refractive index measured below the gap by 3% on average, while Abbe numbers were about a quarter too high, and absorption near the edge was often only half the measured."}, "notes": ["If p, d or f levels of Hg and Te form a band edge, spin–orbit coupling mixes them, which can brighten a weak or forbidden transition, though not one that parity forbids, and can shrink the spread between polarisations.", "Coordinates of k are in the reciprocal axes of the conventional cell.", "The remaining notes are on the crystal's structure and ground state.", "The ground state's two gaps alone don't show whether spin–orbit coupling has inverted the bands.", "With spin–orbit coupling a gap in r²SCAN+rVV10 is usually too narrow, unless the bands are inverted, so it needn't be nearer the real one than the gap without."], "caution": "Some of these results are doubtful; see the notes after them.", "structure": {"cell": {"a": 12.041, "b": 5.208, "c": 7.568, "beta": 99.75}, "sites": [["Rb", "4i", 0.3706, 0, 0.2189], ["Hg", "2a", 0, 0, 0], ["Hg", "4i", 0.104, 0, 0.4482], ["Te", "4i", 0.325, 0, 0.7147]], "relaxed_in": "r²SCAN+rVV10", "starting_structure": "a calculated one from the Alexandria database"}, "values": {"refractive_index_at_long_wavelengths": 3.28, "electronic_permittivity": 10.8, "refractive_index_at_589_nm": 3.69, "refractive_index_at_589_nm_by_polarisation": {"at 26° from a": 3.01, "along b": 3.84, "at 36° from c": 4.17}, "birefringence_at_long_wavelengths": 0.379, "birefringence_at_589_nm": 1.161, "abbe_number": null, "onset_of_direct_absorption_at_1_per_μm_eV": 0.82, "onset_above_band_gap_eV": 0.17, "onset_of_direct_absorption_at_10_per_μm_eV": 1.49, "direct_absorption_at_589_nm_per_μm": 24, "efficiency_of_an_ideal_solar_cell_0.5_μm_thick_by_direct_absorption_percent": 19.3}, "ground_state": {"method": "r²SCAN+rVV10", "program": "dft", "energy_above_hull_meV_per_atom": 50, "magnetic_order": "none"}, "notes_on_the_results": {"notes": ["Every transition is moved up by 0.20 eV, which makes the least direct gap 0.65 eV, as in HSE06. That is also its band gap.", "The transition across r²SCAN+rVV10's least direct gap, at the zone-boundary point k = (1, 0, 0), is weak: its Kane energy 2|p|²/m is 0.58 eV, as a mean over polarisations. The first transition at that point whose mean Kane energy is 1 eV or more lies 0.17 eV higher.", "Some polarisation reaches 1 per μm at 0.70 eV, and at 1.04 eV all of them do, a spread of 0.34 eV. The first polarisation lies at 3° from a and the last along b, 90° apart.", "Up to 8 eV, the mean ε₂, smoothed by 0.1 eV, has peaks of 11 at 2.7 eV and 11 at 3.4 eV.", "Light of 589 nm lies above the direct gap, so the index there is the real part of a complex one, which we haven't tested and which can change fast with the wavelength. The mean index rises by 0.2053 from 656 to 486 nm, for an Abbe number of 13.0, which doesn't count, since the crystal absorbs at or near those wavelengths.", "Sunlight (AM1.5G) offers 61.1 mA/cm² above the band gap of 0.65 eV, of which a film 500 nm thick on a mirror, with no reflection at its front, absorbs 56.1. With only the radiative loss of a perfect absorber with that gap, a film's efficiency would be 19.3%.", "Spin–orbit coupling, which is left out, narrows the least direct gap by 0.20 eV, and may move the onsets by as much. A solar cell's efficiency could be far from this one.", "Spin–orbit coupling may invert these bands, which would make this spectrum's edge false.", "The onsets share the error of HSE06's gap. In our tests on 27 semiconductors to which it gave under 1 eV, HSE06 missed the measured gap by 0.2 eV on average.", "The remaining notes are on the crystal's structure and ground state.", "In r²SCAN+rVV10, a gap as narrow as this crystal's is often half the real one, or less."]}, "run_times": {"this_property": ["HSE06 single point with band energies (7 atoms, 75 k-points, bands at 5 k-points): 65 s on 16 vCPUs (Intel Xeon).", "r²SCAN+rVV10 single point with independent-particle optics (7 atoms, 162 k-points, 96 bands, k·p interpolation between the k-points): 42 s on 4 vCPUs (Intel Xeon).", "r²SCAN+rVV10 single point with independent-particle optics (7 atoms, 162 k-points, 1 k-point for the optics, 10 empty bands): 24 s on 4 vCPUs (Intel Xeon).", "Together these used 22 vCPU-minutes."]}}